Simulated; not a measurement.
{"material": "amorphous SiO₂/largely crystalline HfO₂ with an oxide layer of 75% Lu and 25% Zr", "family": "dipole layers between amorphous silica and largely crystalline hafnia", "design": {"dopant": "Lu", "codopant": "Zr", "share": 25}, "added_cations_1e14_per_cm2": {"Lu": 5.44, "Zr": 1.81}, "method": "Learned potentials made this structure. NEP89 quenched the two films, and PET-MAD relaxed them, and then, with every mass set to 25 u, melted the middle of the stack at 5000 K, held it at 3200 K for 4.5 ps, cooled it to 1400 K in 9 ps and then to 100 K, and relaxed it. r²SCAN at 500 eV (PAW, Γ point, dipole correction) then relaxed it for up to 12 steps, towards 0.12 eV/Å. Atoms tagged 0 stayed where the potentials put them, and those tagged 2 moved as one body. The undoped stacks' and crystalline oxides' values were calculated beforehand in the DFT code, with the same PAW files. A threshold shift is the vacuum step of a blank, which is the same stack with a layer of HfO₂, less this stack's.", "check_against_measurements": "This method missed its check: for six elements, differences between mean shifts were 0.32 V off, where 0.25 was allowed and predicting no change gives 0.44. That supports a large change's direction, and not its size. The other quantities are unchecked. No measured shift was compared for Lu. No measured shift was compared for Zr.", "limits": "There is no silicon channel, gate metal or fixed charge, and the layer was put at the interface by hand. The potentials have no explicit long-range electrostatics. PET-MAD's energies favour large dipoles more than r²SCAN's do, so it probably exaggerates differences between layers. The slab's free faces can set its gap. The melt's height is fixed by an assumed volume for each oxide, which the added thickness mostly repeats.", "note": "This is one small glass. Its step scatters from glass to glass by 0.6 to 1.2 V, depending on the layer, so only the mean of many is a prediction. A state's shares are as the DFT code divides it among the atoms, and another division would give other shares.", "zero_of_the_shifts": "The blank only adds HfO₂ to HfO₂, which should shift nothing, yet its vacuum step lies 0.26 ± 0.05 V from that of the stack with no layer, for an unknown cause. So the zero of these shifts is unsure by about that much, and those from the blank were mostly more negative than the measured ones. This layer's mean shift is negative from the blank and positive from the stack with no layer, so the calculation doesn't show which way it moves a threshold.", "threshold_shift_of_all_cells_V": {"mean": -0.255, "standard_error": 0.071, "cells": 127, "mean_from_the_stack_with_no_layer": 0.009}, "r2SCAN": {"vacuum_step_hafnia_less_silica_eV": -1.061, "slab_gap_eV": 4.279, "highest_filled_state_shares": {"Si": 0.0, "O": 0.96, "Hf": 0.04, "Lu": 0.0, "Zr": 0.0}, "lowest_empty_state_shares": {"Si": 0.02, "O": 0.41, "Hf": 0.17, "Lu": 0.02, "Zr": 0.38}, "threshold_shift_V": -0.465, "largest_force_left_eV_per_angstrom": 0.067, "dopants": {"Lu": {"effective_coordination_number": 4.76, "oxygen_bond_angstrom": 2.19, "share_of_its_oxygens_on_Si": 0.69, "share_of_its_oxygens_on_Hf": 0.5}, "Zr": {"effective_coordination_number": 4.57, "oxygen_bond_angstrom": 2.03, "share_of_its_oxygens_on_Si": 0.4, "share_of_its_oxygens_on_Hf": 0.5}}, "Si_O_Si_bridges": 36, "oxygens_on_one_Si": 24, "O_O_bonds": 0}, "structure_from_the_learned_potentials": {"cell_angstrom": [10.5, 10.5, 29.0], "elements": "Si Si O O Si O Si O Si Si O O O O O O Si O O Si O O Si O O O O O Si O O O O Si O O Si Si O O Si O Si Si O O Si Si O O O O O O Si O O O O O O O Si O O Si O Si Si O O Si O O O Hf Hf O Hf Hf O Hf Hf O O O O O O Hf O O O O O O O O O Hf Hf O O O Hf Hf O O O Hf O O O O Hf O Hf O O Hf Hf O Hf Hf Hf Hf O O O O O Hf O Hf O O O O O Hf O O O Hf O O Lu O O O O O O O Lu Lu O Zr Lu O Lu O O Lu Zr", "tags": "101011110001111000100001101100000001100111100011101010011100011000010001112212221112122122111221222121121112122221211122121121211122221121211122111111111111111111111", "positions_angstrom": [[10.034, 5.084, 10.863], [3.743, 7.962, 6.13], [0.196, 10.062, 12.652], [6.683, 7.696, 8.025], [8.334, 7.001, 15.904], [1.339, 7.981, 9.391], [8.479, 1.456, 13.39], [2.695, 5.628, 9.164], [7.82, 4.75, 7.183], [2.595, 2.684, 7.459], [5.491, 1.182, 6.296], [3.667, 2.169, 15.654], [3.029, 10.213, 15.026], [0.06, 7.305, 12.926], [6.254, 9.602, 10.04], [7.615, 5.301, 8.701], [2.109, 6.927, 8.439], [10.08, 1.79, 8.296], [6.305, 6.929, 10.425], [6.416, 6.373, 8.909], [4.412, 10.348, 8.258], [3.906, 3.559, 7.778], [4.159, 0.345, 6.722], [9.89, 1.87, 14.096], [2.64, 5.717, 14.081], [9.396, 4.462, 7.019], [2.924, 1.575, 13.2], [4.484, 0.93, 10.657], [6.806, 7.455, 6.413], [1.114, 6.364, 7.307], [6.284, 1.548, 8.793], [2.072, 2.208, 8.895], [2.573, 7.153, 5.278], [4.028, 4.717, 8.899], [5.128, 5.672, 8.246], [10.389, 3.841, 9.801], [10.216, 8.026, 9.507], [6.64, 1.864, 7.227], [7.368, 5.939, 6.157], [1.993, 7.807, 16.137], [10.066, 0.179, 11.31], [4.474, 7.499, 15.074], [3.888, 5.993, 15.045], [9.496, 8.738, 6.485], [3.752, 9.564, 5.83], [1.523, 3.654, 6.786], [3.834, 1.044, 14.442], [0.475, 2.39, 9.44], [4.206, 3.956, 10.313], [0.493, 5.216, 5.09], [4.938, 8.463, 12.146], [6.892, 3.44, 6.95], [0.868, 4.914, 11.806], [9.544, 8.254, 8.046], [1.056, 6.641, 5.715], [9.853, 6.551, 10.115], [9.813, 9.397, 10.336], [7.972, 0.094, 14.253], [3.296, 7.754, 7.694], [2.926, 1.389, 6.569], [8.011, 1.134, 6.83], [0.586, 1.36, 10.718], [0.428, 8.154, 16.307], [10.473, 7.84, 5.533], [5.292, 7.533, 5.797], [9.605, 1.288, 6.802], [10.063, 10.273, 6.42], [5.382, 0.348, 9.479], [0.107, 3.94, 6.082], [7.954, 8.522, 5.943], [10.096, 2.412, 5.693], [6.21, 8.415, 11.158], [3.327, 5.677, 19.674], [7.666, 7.143, 14.414], [1.996, 4.005, 22.093], [8.715, 0.504, 23.475], [4.606, 3.723, 16.486], [4.714, 7.51, 21.9], [3.469, 0.506, 23.485], [6.13, 2.256, 22.374], [5.782, 7.374, 18.105], [7.087, 5.794, 18.434], [10.288, 0.503, 19.759], [9.966, 4.008, 21.889], [8.224, 4.256, 19.024], [9.965, 0.507, 21.893], [4.765, 2.26, 23.851], [5.905, 8.994, 20.15], [4.714, 0.51, 21.897], [0.882, 5.756, 22.375], [8.915, 1.979, 19.494], [3.229, 7.976, 18.426], [5.708, 4.291, 18.136], [9.963, 7.507, 21.89], [1.995, 7.508, 22.095], [5.934, 2.505, 20.101], [10.013, 2.259, 23.849], [7.573, 9.257, 23.899], [7.572, 5.752, 23.904], [7.156, 9.007, 18.537], [6.129, 9.256, 22.377], [3.382, 5.458, 16.56], [5.119, 4.884, 14.861], [2.322, 2.256, 23.91], [10.01, 7.745, 19.791], [3.762, 8.91, 16.638], [9.985, 6.971, 15.597], [2.323, 9.257, 23.909], [0.827, 0.583, 18.132], [3.467, 7.506, 23.486], [7.244, 0.506, 22.083], [4.715, 4.014, 21.899], [1.994, 0.506, 22.096], [0.3, 4.011, 17.713], [0.882, 2.256, 22.378], [0.832, 2.329, 20.255], [7.209, 2.426, 18.536], [3.409, 3.145, 18.27], [10.014, 9.252, 23.849], [8.718, 7.503, 23.476], [10.017, 3.097, 15.999], [7.571, 2.254, 23.898], [2.366, 1.566, 17.49], [4.599, 7.425, 19.782], [0.881, 9.256, 22.378], [10.117, 3.835, 19.63], [7.245, 4.006, 22.084], [8.164, 7.154, 19.348], [7.003, 0.433, 18.011], [8.72, 0.964, 11.825], [7.241, 7.504, 22.091], [3.467, 4.006, 23.486], [10.013, 5.754, 23.846], [8.718, 4.004, 23.474], [0.432, 5.802, 19.976], [7.458, 2.672, 13.627], [4.764, 5.757, 23.861], [6.075, 2.398, 16.635], [2.321, 5.757, 23.906], [4.526, 4.039, 19.812], [8.895, 9.529, 19.426], [5.848, 5.716, 20.232], [4.766, 9.259, 23.855], [6.127, 5.754, 22.382], [0.774, 9.231, 20.322], [7.828, 5.611, 16.54], [5.87, 8.792, 13.946], [8.51, 2.084, 16.641], [3.582, 0.092, 17.633], [5.724, 9.502, 16.192], [5.374, 0.628, 14.229], [1.169, 2.015, 15.904], [8.095, 8.305, 16.799], [0.269, 7.745, 17.899], [1.041, 0.49, 14.364], [7.775, 4.733, 13.616], [10.494, 9.45, 15.449], [0.714, 5.692, 13.605], [1.984, 6.207, 18.087], [7.442, 8.618, 12.241], [9.172, 8.663, 13.513], [9.713, 4.545, 14.578], [8.749, 4.885, 11.828], [3.212, 2.342, 11.131], [6.814, 0.71, 15.918]]}, "structure_after_r2SCAN": {"cell_angstrom": [10.5, 10.5, 29.0], "elements": "Si Si O O Si O Si O Si Si O O O O O O Si O O Si O O Si O O O O O Si O O O O Si O O Si Si O O Si O Si Si O O Si Si O O O O O O Si O O O O O O O Si O O Si O Si Si O O Si O O O Hf Hf O Hf Hf O Hf Hf O O O O O O Hf O O O O O O O O O Hf Hf O O O Hf Hf O O O Hf O O O O Hf O Hf O O Hf Hf O Hf Hf Hf Hf O O O O O Hf O Hf O O O O O Hf O O O Hf O O Lu O O O O O O O Lu Lu O Zr Lu O Lu O O Lu Zr", "tags": "101011110001111000100001101100000001100111100011101010011100011000010001112212221112122122111221222121121112122221211122121121211122221121211122111111111111111111111", "positions_angstrom": [[10.076, 5.085, 10.874], [3.743, 7.962, 6.13], [0.391, 10.077, 12.551], [6.683, 7.696, 8.025], [8.656, 7.002, 15.781], [1.353, 7.986, 9.386], [8.738, 1.439, 13.38], [2.691, 5.619, 9.157], [7.82, 4.75, 7.183], [2.595, 2.684, 7.459], [5.491, 1.182, 6.296], [4.011, 2.134, 15.578], [3.34, 10.174, 14.943], [0.344, 7.303, 12.791], [6.31, 9.616, 10.001], [7.615, 5.301, 8.701], [2.109, 6.927, 8.439], [10.08, 1.79, 8.296], [6.331, 6.942, 10.416], [6.416, 6.373, 8.909], [4.412, 10.348, 8.258], [3.906, 3.559, 7.778], [4.159, 0.345, 6.722], [10.185, 1.851, 14.001], [2.99, 5.694, 13.896], [9.396, 4.462, 7.019], [3.153, 1.538, 13.174], [4.504, 0.924, 10.646], [6.806, 7.455, 6.413], [1.114, 6.364, 7.307], [6.284, 1.548, 8.793], [2.072, 2.208, 8.895], [2.573, 7.153, 5.278], [4.028, 4.717, 8.899], [5.128, 5.672, 8.246], [10.387, 3.859, 9.774], [10.234, 8.022, 9.498], [6.64, 1.864, 7.227], [7.368, 5.939, 6.157], [2.312, 7.762, 15.991], [10.178, 0.192, 11.256], [4.807, 7.462, 15.005], [4.214, 5.962, 14.903], [9.496, 8.738, 6.485], [3.752, 9.564, 5.83], [1.523, 3.654, 6.786], [4.133, 1.01, 14.37], [0.484, 2.418, 9.421], [4.24, 3.966, 10.308], [0.493, 5.216, 5.09], [5.108, 8.521, 12.172], [6.892, 3.44, 6.95], [0.942, 4.867, 11.768], [9.544, 8.254, 8.046], [1.056, 6.641, 5.715], [9.875, 6.553, 10.124], [9.858, 9.413, 10.309], [8.289, 0.041, 14.203], [3.296, 7.754, 7.694], [2.926, 1.389, 6.569], [8.011, 1.134, 6.83], [0.662, 1.392, 10.688], [0.756, 8.132, 16.18], [10.473, 7.84, 5.533], [5.292, 7.533, 5.797], [9.605, 1.288, 6.802], [10.063, 10.273, 6.42], [5.398, 0.341, 9.467], [0.107, 3.94, 6.082], [7.954, 8.522, 5.943], [10.096, 2.412, 5.693], [6.323, 8.435, 11.125], [3.694, 5.666, 19.536], [7.952, 7.167, 14.317], [2.373, 4.016, 21.945], [9.092, 0.515, 23.327], [4.937, 3.707, 16.387], [5.091, 7.52, 21.752], [3.846, 0.517, 23.337], [6.506, 2.266, 22.226], [6.114, 7.379, 17.976], [7.438, 5.816, 18.298], [10.63, 0.506, 19.613], [10.343, 4.019, 21.741], [8.61, 4.288, 18.85], [10.342, 0.518, 21.745], [5.142, 2.27, 23.703], [6.242, 9.002, 20.01], [5.091, 0.52, 21.749], [1.259, 5.767, 22.227], [9.274, 2.015, 19.411], [3.543, 7.942, 18.303], [6.056, 4.318, 17.999], [10.34, 7.518, 21.742], [2.372, 7.519, 21.947], [6.31, 2.526, 19.973], [10.39, 2.269, 23.701], [7.95, 9.268, 23.751], [7.949, 5.763, 23.756], [7.486, 9.027, 18.416], [6.506, 9.267, 22.229], [3.686, 5.413, 16.399], [5.474, 4.867, 14.731], [2.699, 2.267, 23.762], [10.352, 7.759, 19.653], [4.07, 8.892, 16.55], [10.302, 6.962, 15.446], [2.7, 9.268, 23.761], [1.11, 0.591, 17.957], [3.844, 7.517, 23.338], [7.621, 0.517, 21.935], [5.092, 4.024, 21.751], [2.371, 0.517, 21.948], [0.705, 4.024, 17.583], [1.259, 2.266, 22.23], [1.217, 2.33, 20.096], [7.593, 2.455, 18.413], [3.765, 3.147, 18.148], [10.391, 9.263, 23.701], [9.095, 7.513, 23.328], [10.381, 3.091, 15.882], [7.948, 2.264, 23.75], [2.684, 1.572, 17.386], [4.94, 7.418, 19.644], [1.258, 9.266, 22.23], [10.484, 3.84, 19.499], [7.622, 4.017, 21.936], [8.501, 7.167, 19.234], [7.387, 0.456, 17.891], [8.856, 0.987, 11.799], [7.618, 7.515, 21.943], [3.844, 4.017, 23.338], [10.39, 5.764, 23.698], [9.094, 4.014, 23.326], [0.8, 5.806, 19.845], [7.708, 2.613, 13.752], [5.141, 5.768, 23.713], [6.423, 2.416, 16.542], [2.698, 5.768, 23.758], [4.895, 4.039, 19.679], [9.241, 9.533, 19.293], [6.217, 5.724, 20.089], [5.143, 9.269, 23.707], [6.504, 5.764, 22.234], [1.127, 9.242, 20.171], [8.135, 5.595, 16.369], [6.162, 8.804, 13.909], [8.866, 2.137, 16.56], [3.864, 0.075, 17.545], [6.037, 9.517, 16.142], [5.672, 0.613, 14.141], [1.521, 2.002, 15.764], [8.432, 8.277, 16.705], [0.594, 7.7, 17.762], [1.338, 0.453, 14.248], [7.958, 4.71, 13.721], [10.815, 9.434, 15.35], [1.009, 5.728, 13.538], [2.305, 6.145, 17.967], [7.625, 8.611, 12.123], [9.406, 8.628, 13.341], [10.035, 4.542, 14.494], [8.808, 4.873, 11.848], [3.238, 2.347, 11.122], [7.133, 0.731, 15.83]]}, "run_times": ["melt and quench of 2 cells with the learned potential PET-MAD, 64 runs (165 atoms): 2,137 to 4,841 s each on 4 vCPUs (AMD EPYC, Intel Xeon).", "r²SCAN relaxation, 127 runs (165 atoms): 140 to 736 s each on 16 vCPUs (AMD EPYC, Intel Xeon).", "HSE06 single point, 4 runs (165 atoms): 404 to 910 s each on 16 vCPUs (AMD EPYC, Intel Xeon)."]}